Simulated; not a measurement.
{"material": "amorphous Ge₃₉Se₅₃S₈", "nominal_atomic_percent": {"Ge": 39.0, "S": 8.0, "Se": 53.0}, "how_its_cells_were_made": "A learned potential (a NEP) cooled 6 melts of about 100 atoms (starting temperature 1200 K) at 0.7 K/ps, under 0.3 GPa, and another, PET-MAD, annealed them. VASP, in r²SCAN+rVV10 without spin, then relaxed each glass's atoms and volume at 0 K. The melts were cooled under a load, which was chosen to bring six trial glasses near their measured densities. So fast a quench leaves more disorder than a real glass has, and the composition may really crystallise or unmix.", "cells": 6, "density": {"method": "The volume that VASP's r²SCAN+rVV10 gave after the learned potential's quench.", "known_error": "It was about 4% under the measured density in 32 chalcogenide glasses and films.", "g_per_cm3": 4.26}, "thermal_conductivity": {"method": "Calculated by the harmonic theory of Allen and Feldman, in r²SCAN+rVV10 without spin, by our plane-wave PAW DFT code. That relaxed each cell's atoms again at its volume, to 0.003 eV/Å, and found its force constants by perturbation theory, at 300 eV and Γ. They were interpolated to 4×4×4 wavevectors, with the long-ranged forces of the Born charges. A mode's diffusivity sums its couplings to the others by the heat flux, and we gave that sum's delta function a Gaussian's standard deviation of 0.44 to 0.46 meV, which is four spacings of the lower half of the modes. The modes have Bose–Einstein statistics, and the structure is frozen at every temperature. Anharmonicity, the long free paths of sound waves, any electrons' heat and a film's interfaces are left out.", "known_error": "It usually reads low, and it failed its check on changes. For about 35 chalcogenide glasses and films at room temperature, it gave a median of about 0.75 of the measured value, and 0.6 to 1.15 for eight in ten. Most bulk selenides read about 0.7, as did Ge₂Sb₂Te₅, the best-measured film, while one laboratory's films and two Te-rich glasses mostly read high. It followed the changes among bulk Ge–Ga–Se glasses, but among like tellurides it did worse than assuming none. Other temperatures are unchecked, and many such glasses soften or crystallise below 600 K.", "numerical_tests": "In tests on about ten chalcogenide cells, another k-point moved the value at 300 K by up to 4%, and the recommended 500 eV by about 1% at most. Leaving out the Born charges' forces lowered it by 2 to 6%. VASP's force constants, with our own sum, gave 7% more in one cell. Twice the atoms moved GeSe₂'s by −1 ± 3%.", "at_300_k_w_per_m_k": 0.172, "its_standard_error_over_the_cells": 0.006, "by_cell_at_300_k_w_per_m_k": {"1": 0.185, "2": 0.162, "3": 0.159, "4": 0.193, "5": 0.173, "6": 0.161}, "thermal_diffusivity_at_300_k_mm2_per_s": 0.125, "by_temperature_w_per_m_k": {"100 K": 0.151, "150 K": 0.163, "200 K": 0.168, "250 K": 0.17, "300 K": 0.172, "400 K": 0.174, "500 K": 0.174, "600 K": 0.175}}, "minimum_thermal_conductivity": {"method": "Cahill and Pohl's formula, for comparison, with the speeds of sound from Voigt's averages of VASP's r²SCAN+rVV10 elastic constants. For those a learned potential proposed how the ions follow a strain.", "known_error": "It reads high. For about 35 chalcogenides, the value at 300 K was a median 1.3 times the measured one, and 1.1 to 2.1 for eight in ten. Such cells' Young's moduli average about 14% under the measured ones, so the speeds are probably a little low.", "longitudinal_and_transverse_speeds_km_per_s": [2.53, 1.42], "at_300_k_w_per_m_k": 0.32, "at_high_temperature_w_per_m_k": 0.32}, "thermodynamics": {"method": "Our harmonic sums over the same r²SCAN+rVV10 modes of our DFT code, at constant volume.", "known_error": "They weren't checked against measurements. They leave out anharmonicity, expansion, the glass transition and the configurational entropy.", "heat_capacity_j_per_g_k": {"100 K": 0.226, "150 K": 0.275, "200 K": 0.3, "250 K": 0.314, "300 K": 0.322, "400 K": 0.331, "500 K": 0.335, "600 K": 0.337}, "vibrational_entropy_at_300_k_j_per_k_and_mole_of_atoms": 38.6, "zero_point_energy_mev_per_atom": 29.3}, "vibrations": {"method": "Our sums over the same harmonic r²SCAN+rVV10 modes and Allen–Feldman diffusivities of our DFT code, with the cells pooled. A participation ratio is 1 where all atoms share a mode's energy equally.", "known_error": "They weren't checked against measurements. In four cells of various glasses, VASP's wavenumbers agreed within about 5 cm⁻¹ (root mean square). So small a cell describes the lowest band poorly, and overstates a localised mode's participation ratio.", "columns": ["per cent of the modes", "their mean diffusivity in mm²/s", "per cent of the conductivity at 300 K", "their mean participation ratio at Γ", "per cent of the infrared intensity at Γ, by the Born charges of every cell"], "by_wavenumber_per_cm": {"0 to 50": [12.5, 0.355, 37.7, 0.45, 1.7], "50 to 100": [25.5, 0.179, 38.4, 0.45, 6.1], "100 to 150": [15.8, 0.093, 12.2, 0.36, 8.4], "150 to 200": [11.7, 0.04, 3.7, 0.17, 16.0], "200 to 250": [12.3, 0.029, 2.8, 0.15, 22.3], "250 to 300": [12.9, 0.041, 3.9, 0.15, 23.9], "300 to 350": [6.0, 0.025, 1.1, 0.1, 11.6], "350 to 400": [2.5, 0.011, 0.2, 0.03, 8.0], "400 to 450": [0.8, 0.005, 0.0, 0.03, 1.9]}}, "dielectric_response": {"method": "Perturbation theory in r²SCAN+rVV10 by our DFT code, on one shifted k-point, with the ions' part from the harmonic modes at Γ. One soft mode can dominate that part in a cell, so these are medians over every cell.", "known_error": "These weren't checked against measurements, and defect levels in a quenched cell's gap can inflate them. In 99 chalcogenide cells the electronic constant was a median 6% above that of a method in VASP, and the static one 9%. In cells 3, 5 and 6, the program warned that the k-points may be too few for this response.", "electronic_dielectric_constant": 7.52, "static_dielectric_constant": 14.0, "mean_born_charges_e": {"Ge": 2.33, "S": -1.74, "Se": -1.45}}, "run_times": ["r²SCAN+rVV10 relaxation, perturbation theory with a field and Allen–Feldman sums in our DFT code, 6 runs (100 atoms): 813 to 1,139 s each on 16 vCPUs (AMD EPYC)."]}